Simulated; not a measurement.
{"formula": "Pb4Zr3TiO12", "space_group": "Cm", "property": "point defect", "of": {"defect": "O vacancy", "site": ["O", "2a", 0.2031, 0, 0.1003]}, "method": {"name": "HSE06 supercell at one k-point, with the atoms held where r²SCAN left them after a search in PBEsol, and corrected for its size", "program": "VASP 6.6.1, with our DFT code for the band gap and the permittivities, and pydefect 0.10.1 for the correction", "known_error": "Seven anion vacancies' levels were 0.5 eV from measured ones on average."}, "notes": ["In such a compound of Pb and Ti, HSE06's gap may be too wide as well as too narrow, and the levels' depths err with it.", "The remaining notes are on the crystal's structure and ground state.", "In a wide-gap oxide of Ti, V, Nb, Ta, Mo or W, the gap in r²SCAN is typically 0 to 15% below the measured edge of absorption, by our tests.", "With spin–orbit coupling a gap in r²SCAN is usually too narrow, so it needn't be nearer the real one than the gap without."], "caution": "Some of these results are doubtful; see the notes after them.", "values": {"host_band_gap_eV": 3.98, "stable_charges": [2, 0], "further_charges_may_be_stable": true, "transition_levels": [{"charges": "+2/0", "above_valence_band_eV": 2.86, "below_conduction_band_eV": 1.12}]}, "structure": {"cell": {"a": 11.717, "b": 11.62, "c": 4.187, "beta": 91.04}, "sites": [["Pb", "2a", 0, 0, 0], ["Pb", "2a", 0.4882, 0, 0.0007], ["Pb", "4b", 0.2388, 0.2431, 0.9941], ["Zr", "2a", 0.7169, 0, 0.5518], ["Zr", "4b", 0.4684, 0.2524, 0.5506], ["Ti", "2a", 0.2217, 0, 0.5313], ["O", "2a", 0.2031, 0, 0.1003], ["O", "2a", 0.697, 0, 0.0725], ["O", "4b", 0.0772, 0.3811, 0.5991], ["O", "4b", 0.085, 0.1171, 0.6028], ["O", "4b", 0.324, 0.1224, 0.5955], ["O", "4b", 0.3277, 0.3656, 0.5997], ["O", "4b", 0.4475, 0.2468, 0.0699]], "relaxed_in": "r²SCAN", "starting_structure": "a calculated one from the Open Quantum Materials Database"}, "ground_state": {"method": "r²SCAN", "program": "our DFT code", "energy_above_hull_meV_per_atom": 34, "magnetic_order": "none"}, "notes_on_the_results": {"notes": ["The perfect crystal gains by a distortion that a defect or a carrier set off in another calculation, so it is probably unstable at 0 K, and these numbers are for the undistorted form.", "Charges from +2 to 0 were calculated, in a supercell of 80 atoms whose images lie 11.6 Å apart. There, at one mean-value k-point, away from Γ, VASP relaxed seven defect structures with PBEsol, and then, with r²SCAN, the best at each charge that the defect held. A relaxation stops, often at its first step in the second functional, once it is predicted to gain under 4 meV more in the first or 8 meV in the second, and that gain is counted. One that runs out of steps may have up to 50 meV left. The size correction (after Kumagai and Oba) uses a static permittivity of 22 to 71 by axis. Of three sites it is on the one that is lowest at a charge of +2, by 0.12 and 0.47 eV in PBEsol. Its other charges were started only there, and on another site its levels may differ. Of the seven sites that O has, only three were calculated.", "VASP then ran HSE06 on three of the defect's structures and on the perfect cell, with the atoms held. Those are the states that were stable in r²SCAN or might become so, and the hybrid hasn't tested any other charge. The valence-band top is the perfect cell's highest level, moved by r²SCAN's step from its k-point to the true top, and the gap of 4.0 eV is HSE06's by our DFT code. These values leave out spin–orbit coupling, which narrows the ground state's gap by 0.25 eV.", "As the Fermi level rises through the gap, the defect's charge goes from +2 to 0. (+2/0) lies 2.86 eV above the valence-band top and 1.12 eV below the conduction-band bottom. It takes more than one electron at once (negative U), and there the charge +1 lies 0.12 eV higher. No negative state was found to be stable in the gap.", "Counting from the valence-band top, the study from r²SCAN's energies, in the same gap, has (+2/0) at 2.80 eV.", "At a charge of +2, its nearest Ti (at first 1.81 Å away) moves about 0.55 Å outwards. At a charge of 0, its nearest Ti (at first 1.81 Å away) moves about 0.35 Å outwards.", "No run was made at a negative charge, since the search stops where PBEsol shows no level of the defect's own for more electrons, so such a state isn't ruled out.", "Another form of this crystal is 3 meV per atom lower, so this one may be unstable to a distortion that this supercell can't hold."]}, "run_times": {"this_property": ["Our DFT code, r²SCAN single point (20 atoms, 40 k-points): 18 s on 4 vCPUs (AMD EPYC).", "Our DFT code, HSE06 single point with band energies (20 atoms, 24 k-points, bands at 2 k-points): 1.7 min on 16 vCPUs (AMD EPYC).", "Our DFT code, r²SCAN single point with band energies (20 atoms, 64 k-points, bands at 4 k-points): 29 s on 4 vCPUs (AMD EPYC).", "Our DFT code, r²SCAN DFPT Γ-point phonons, permittivity and Born charges with their ground state (20 atoms, 40 k-points, further k-points of its own for the field's response): 85 s on 16 vCPUs (AMD EPYC).", "pydefect, finite-size charge corrections, 10 runs: 2 to 4 s each on 4 vCPUs, summing to 26 s.", "Its runs, timed or not, include those on the perfect crystal, and the semilocal search for the defect's structures."]}}